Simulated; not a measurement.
{"formula": "BaAs3", "space_group": "C2/m", "property": "dilute substitutional solute", "of": {"solute": "Sn"}, "method": {"name": "r²SCAN+rVV10 supercell, relaxed in a fixed cell and corrected for its strain", "program": "dft", "known_error": "In pure non-magnetic metals, plain r²SCAN missed 22 measured heats of solution by 0.13 eV on average and up to 0.5, 32 changes of volume by 0.6 Å³ and up to 3.8, with transition metals' the worst, and 18 bindings with a vacancy by 0.07 eV and up to 0.2, and all three heats at saturation were 0.3 to 0.7 eV too high; no compound was checked."}, "notes": ["One atom of Sn took the place of one of As or Ba in a supercell of 48 atoms that repeats every 10.2 Å, and the atoms were relaxed in the fixed cell. Each of three unlike sites was calculated.", "An element's sites are numbered in the order in which the structure lists them."], "caution": "The crystal's structure or ground state is in some doubt; see the notes after the results.", "structure": {"cell": {"a": 10.164, "b": 7.783, "c": 6.046, "beta": 113.39}, "sites": [["Ba", "4i", 0.1634, 0, 0.3371], ["As", "4i", 0.4953, 0, 0.2027], ["As", "8j", 0.1391, 0.2348, 0.8173]], "relaxed_in": "r²SCAN+rVV10", "starting_structure": "a calculated one from the Materials Project"}, "values": {"replaces": "As", "site": ["As", "4i", 0.4953, 0, 0.2027], "heat_of_solution_from_its_element_eV": -0.19, "chemical_potential_of_the_replaced_atom_for_that_heat_from_its_element_eV": -0.2, "heat_of_solution_at_saturation_eV": 0.02, "change_of_volume_Å3_per_solute_atom": 5.6}, "ground_state": {"method": "r²SCAN+rVV10", "program": "dft", "energy_above_hull_meV_per_atom": 0, "magnetic_order": "none"}, "notes_on_the_results": {"notes": ["Its heat of solution on As1 is −0.19 eV, counted from grey Sn (space group Fd-3m), so dissolving it gives off heat. That is for the growth of the host that favours the solute most, with a chemical potential, counted from the element at 0 K, of −0.20 eV for As, in equilibrium with solid BaAs₂ from the Materials Project. The heat would be 0.56 eV on As2 and 0.58 eV on Ba, in the growth that favours each. So those differences needn't be site preferences. The Sn prefers the site of As1 to that of Ba by 1.26 eV where the host is grown poorest in As, and the site of As1 to that of Ba by 0.60 eV where it is poorest in Ba. At saturation the heat on As1 is 0.02 eV, with chemical potentials, counted from the elements at 0 K, of −0.12 eV for Sn and −0.12 eV for As, in equilibrium with solid Ba₃Sn₂As₄ from the Materials Project and solid BaSn₂As₂ (structure by analogy). That heat depends on how stable solid BaSn₂As₂ really is, for which only a predicted structure was used. With little or no cost even then, it may dissolve far beyond the dilute limit, or form a compound that isn't listed. r²SCAN+rVV10 puts grey tin about 0.1 eV too low beside the metal, which raises a heat that is counted from it.", "With the Sn on As1, relaxing moves the nearest atoms: 3 As by 0.14 Å outwards on average. The Sn ends 0.16 Å off the site, and as nearest neighbours has 3 As at 2.67 Å. By the cell's stress and the host's bulk modulus, each atom of Sn would swell the crystal by 5.6 Å³, or 20% of a mean atom's volume. This state has no moments, and no run started with one on the solute.", "On As2 the Sn would change the volume by +7.3 Å³, and has 2 As at 2.63 to 2.68 Å. On Ba it would change the volume by −4.8 Å³, ends 0.63 Å off the site, and has 6 As at 2.90 to 3.46 Å.", "No site between the atoms was calculated. Each cell was relaxed again after the Sn had been pushed 0.3 Å off its place, so that no symmetry could hold it. That gained no more than 0.02 eV. A lower form may still have been missed. Zero-point motion and the entropy of vibrations are left out.", "The remaining notes are on the crystal's structure and ground state.", "Learned potentials relaxed some other structures of this formula and put them higher, and DFT didn't calculate them, so one may still be lower."]}, "run_times": {"this_property": ["Choice of a supercell: 2 s on 16 vCPUs (Intel Xeon).", "r²SCAN+rVV10 single point, 6 runs: from 13 s (8 atoms, 720 k-points) to 4.1 min (48 atoms, 120 k-points) on 16 vCPUs (AMD EPYC), summing to 11 min.", "r²SCAN+rVV10 relaxation in a fixed cell, 9 runs (48 atoms, 20 k-points): from 49 s (5 steps) to 1.8 min (7 steps) on 16 vCPUs (AMD EPYC), summing to 12 min.", "Together these used 6.1 vCPU-hours.", "Its runs, timed or not, include those on the perfect crystal, but not any shared ones behind its elements' energies and its competing phases."]}}